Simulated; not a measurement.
{"formula": "SrLa3Ru", "space_group": "Cmmm", "property": "relaxed structure and formation energy", "method": {"name": "r²SCAN", "program": "dft", "known_error": "On alloys and other crystals with few anions or none in our tests, it missed measured formation enthalpies by 0.05 eV per atom and volumes by 1.5% on average. Its competing phases and elements may have used any of our builds. Put on one zero, their energies agreed within 0.13 meV per atom in nine of ten, but about one magnetic run in fifty ended in another state."}, "notes": ["A learned potential took the relaxation's first steps, and DFT finished it. No distortion of lower symmetry was looked for, except any that an order of spins or orbitals brings, so the crystal may be unstable against one.", "The hull is built from a list of measured and predicted phases of these elements, in the same method. Most of those were relaxed by a learned potential and then loosely by DFT, which in a few left the potential's cell as it was.", "In our tests the cohesive energies of 22 transition metals missed by 0.4 eV per atom on average, and a compound carries its elements' errors in proportion.", "The states at the Fermi level are averaged over about 0.1 eV.", "A label such as La1 counts that element's sites, in the structure's order.", "The formation energy is relative to fcc Sr (ferromagnetic in r²SCAN, unlike the real metal; the moments lower that metal by about 8 meV per Sr atom), double hcp La and hcp Ru.", "Our list of phases has no other structure of this formula, so none was compared."], "structure": {"cell": {"a": 8.21, "b": 16.23, "c": 5.706}, "sites": [["Sr", "4i", 0, 0.1253, 0], ["La", "4f", 0.25, 0.25, 0.5], ["La", "4h", 0.2702, 0, 0.5], ["La", "4i", 0, 0.3738, 0], ["Ru", "4j", 0, 0.3598, 0.5]], "relaxed_in": "r²SCAN", "before_relaxation": {"source": "a calculated one from the Alexandria database", "space_group": "Cmmm", "cell": {"a": 8.132, "b": 16.183, "c": 5.743}, "sites": [["Sr", "4i", 0, 0.1261, 0], ["La", "4f", 0.25, 0.25, 0.5], ["La", "4h", 0.2645, 0, 0.5], ["La", "4i", 0, 0.3757, 0], ["Ru", "4j", 0, 0.3642, 0.5]]}}, "values": {"formation_energy_eV_per_atom": -0.163, "energy_above_hull_meV_per_atom": 55, "cohesive_energy_eV_per_atom": 4.14, "band_gap_eV": 0.0, "states_at_fermi_level_per_eV_per_atom": 1.02, "unenhanced_sommerfeld_coefficient_mJ_per_K2_per_mol_of_atoms": 2.39, "density_g_per_cm3": 5.29, "volume_Å3_per_atom": 38.02, "magnetic_order": "none", "dimensions_of_bonding": 3, "is_polar": false, "nearest_neighbours_Å": {"La–Ru": 2.72, "Sr–La": 4.03}, "neighbours": {"Sr": "11 La at 4.03 to 4.15 Å and 1 Sr at 4.07 Å", "La1": "2 Ru at 2.72 Å (180° apart), 8 La (4 at 4.05, 2 at 4.06 and 2 at 4.11 Å) and 4 Sr at 4.06 Å", "La2": "2 Ru at 2.96 Å (101° apart), 7 La (1 at 3.77, 4 at 3.99 and 2 at 4.06 Å) and 4 Sr at 4.15 Å", "La3": "2 Ru at 2.86 Å (171° apart), 9 La (4 at 3.99, 4 at 4.05 and 1 at 4.10 Å) and 3 Sr (1 at 4.03 and 2 at 4.11 Å)", "Ru": "6 La (2 at 2.72, 2 at 2.86 and 2 at 2.96 Å) [octahedron, angles 79 to 98°]"}, "lowest_mixture_of_other_formulas": [{"formula": "La4Ru", "space_group": "I4_1/amd", "share_of_atoms": 0.5, "formation_energy_eV_per_atom": -0.244, "structure_is_from": "Alexandria"}, {"formula": "La2Ru", "space_group": "Pnma", "share_of_atoms": 0.3, "formation_energy_eV_per_atom": -0.319, "structure_is_from": "OQMD"}, {"formula": "Sr", "share_of_atoms": 0.2}], "energy_above_that_mixture_meV_per_atom": 55}, "notes_on_the_results": {"notes": ["The relaxed crystal is itself among the listed phases, one from Alexandria.", "No lower state came from starting with parallel or opposed spins. The relaxation ended with a net 0.17 μB in its cell of 10 atoms, which counts as only a trace, so the final run had no spin."]}, "run_times": {"relaxation_and_ground_state": ["The learned potential PET-MAD, first guess at the structure, which DFT may not use (10 atoms): 11 s on 4 vCPUs (AMD EPYC).", "r²SCAN single point, 11 runs (10 atoms): from 15 s (90 k-points, light settings) to 97 s (90 k-points, spin-polarised, light settings) on 4 vCPUs (AMD EPYC), summing to 9.3 min.", "r²SCAN single point (10 atoms, 90 k-points, spin-polarised, light settings): 19 s on 16 vCPUs (AMD EPYC).", "r²SCAN relaxation, 2 runs (10 atoms): 20 s (240 k-points, 4 steps) and 69 s (120 k-points, spin-polarised, 8 steps) on 16 vCPUs (AMD EPYC).", "r²SCAN single point with band energies (10 atoms, 120 k-points, bands at 104 k-points): 25 s on 16 vCPUs (AMD EPYC).", "Together these used 73 vCPU-minutes."]}}